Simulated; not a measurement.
{"formula": "BiNiO3", "space_group": "R-3", "property": "a calculation that gave no result", "of": {"calculation": "the spins' linear response", "settings": {"transition": "Curie", "functional": "r2SCAN"}}, "method": {"name": "the spins' linear response, for the crystal as relaxed in r²SCAN+U (U = 2.4 eV on Ni)", "program": "dft"}, "notes": ["The remaining notes are on the crystal's structure and ground state.", "r²SCAN+U can choose the wrong magnetic order, or give one to a crystal that really has none."], "caution": "The crystal's structure or ground state is in some doubt; see the notes after the results.", "structure": {"cell": {"a": 5.495, "c": 14.406}, "sites": [["Bi", "6c", 0, 0, 0.1351], ["Ni", "6c", 0, 0, 0.3473], ["O", "18f", 0.0235, 0.3037, 0.2541]], "relaxed_in": "r²SCAN+U (U = 2.4 eV on Ni)", "starting_structure": "a calculated one from the Open Quantum Materials Database"}, "ground_state": {"method": "r²SCAN+U", "program": "dft", "energy_above_hull_meV_per_atom": 143, "magnetic_order": "ferromagnetic", "kind_of_order_is_decided_in_this_method": false}, "notes_on_the_results": {"notes": ["The calculation in r²SCAN gave no ordering temperature. The response leaves out the U with which the crystal was relaxed. The response couldn't be completed, as happens where a moment dies on the finer mesh or the state is unstable, so there are no values.", "The remaining notes are on the crystal's structure and ground state.", "Another structure of this formula, one from the Materials Project in space group P2_1/m, lies 110 meV per atom below the crystal.", "The magnetic order is undecided, since the lowest states are too close to rank with confidence.", "The crystal comes out as a metal with its U, which suits insulators: a U favours moments, and an order of charges or orbitals that would open a gap can be missed."]}, "run_times": {"this_calculation": ["r²SCAN single point (10 atoms, 5×5×5 k-mesh, spin-polarised, light settings): 15 s on 4 vCPUs (Intel Xeon).", "r²SCAN single point with exchange couplings, stopped by an error (10 atoms, 9×9×9 k-mesh, spin-polarised): 3.7 min on 16 vCPUs (AMD EPYC).", "Together these used 60 vCPU-minutes."]}}